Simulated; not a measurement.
{"formula": "Sc5Co4Ru", "space_group": "P4/mmm", "property": "altermagnetism and spin splitting", "method": {"name": "r²SCAN", "program": "dft", "known_error": "Its classing of a given order agreed with a second analysis for all 137 antiferromagnets in our tests, so it is as sure as the calculated order and structure."}, "notes": ["The remaining notes are on the crystal's structure and ground state.", "r²SCAN puts the magnetic metals Cr, Fe and Co too low in energy beside many of their compounds, so one that has been made can seem unstable, most of all where that element is among its competing phases.", "r²SCAN can give a metal moments that are too large, or that the real one lacks, and can choose the wrong order."], "values": {"is_altermagnet": false, "largest_spin_moment_within_a_sphere_μB": 1.21}, "structure": {"cell": {"a": 3.176, "c": 15.552}, "sites": [["Sc", "1a", 0, 0, 0], ["Sc", "2g", 0, 0, 0.199], ["Sc", "2g", 0, 0, 0.3988], ["Co", "2h", 0.5, 0.5, 0.0985], ["Co", "2h", 0.5, 0.5, 0.2955], ["Ru", "1d", 0.5, 0.5, 0.5]], "relaxed_in": "r²SCAN", "starting_structure": "a calculated one from the Alexandria database"}, "ground_state": {"method": "r²SCAN", "program": "dft", "energy_above_hull_meV_per_atom": 3, "magnetic_order": "antiferromagnetic"}, "notes_on_the_results": {"notes": ["In the calculated order, spins are opposed in all of the Co1–Co1 pairs at 3.06 Å and in all of the Co1–Co2 pairs at 3.06 Å. An element's sites are numbered as they come in the structure. The real crystal's pattern can be another.", "It isn't an altermagnet, since an inversion takes one spin's atoms to the other's, which makes the two spins' bands the same at every k-point. None of the orders that were searched is one."]}}